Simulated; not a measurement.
{"formula": "LiTlPuCl6", "space_group": "P-31c", "property": "magnetic ground state among collinear orders", "method": {"name": "r²SCAN+U (U = 1 eV on Pu)", "program": "dft", "known_error": "Our tests don't give its error for the magnetic order of a compound of Np or Pu, and it can choose the wrong order, or give one to a crystal that really has none."}, "notes": ["The moments are spins alone, and a site's is that within a sphere whose radius is about 0.4 of its atom's shortest bond.", "The values with spin–orbit coupling rest on a further run, with no atom moved and the spins started along c. All the others leave it out. A small change in an actinide's spin doesn't show that the coupling matters little.", "The moments on plutonium are the spins alone, without the orbital moment, which opposes the spin and is usually as large or larger. The real moments on plutonium, and their order, may be quite different, or they may vanish."], "caution": "Some of these results are doubtful; see the notes after them.", "values": {"magnetic_order": "ferromagnetic", "kind_of_order_is_decided_in_this_method": false, "net_moment_μB_per_formula_unit": 4.0, "magnetisation_T": 0.17, "site_moments_μB": {"Pu": 3.87}, "with_spin_orbit": {"sizes_of_spin_moments_μB": {"Pu": 3.69}, "net_spin_moment_μB_per_formula_unit": 3.86}, "without_it_on_the_same_k_points": {"sizes_of_spin_moments_μB": {"Pu": 3.88}, "net_spin_moment_μB_per_formula_unit": 4.0}, "list_of_orders": [{"order": "spins opposed in none of the Pu–Pu pairs at 6.71 Å and all at 7.98 Å", "energy_meV_per_magnetic_atom": 0.0}, {"order": "parallel spins", "energy_meV_per_magnetic_atom": 0}, {"order": "spins opposed in none of the Pu–Pu pairs at 6.71 Å and half at 7.98 Å", "energy_meV_per_magnetic_atom": 0.0}, {"order": "spins opposed in half of the Pu–Pu pairs at 6.71 Å and half at 7.98 Å", "energy_meV_per_magnetic_atom": 0.3}, {"order": "spins opposed in all of the Pu–Pu pairs at 6.71 Å and none at 7.98 Å", "energy_meV_per_magnetic_atom": 0.3}]}, "structure": {"cell": {"a": 6.753, "c": 13.933}, "sites": [["Li", "2c", "1/3", "2/3", 0.25], ["Tl", "2b", 0, 0, 0], ["Pu", "2d", "2/3", "1/3", 0.25], ["Cl", "12i", -0.0027, 0.3655, 0.6447]], "relaxed_in": "r²SCAN+U (U = 1 eV on Pu)", "starting_structure": "a calculated one from the Alexandria database"}, "ground_state": {"method": "r²SCAN+U", "program": "dft", "energy_above_hull_meV_per_atom": 12}, "notes_on_the_results": {"notes": ["By their coarse meshes of k-points, the list's energies can be several meV off.", "The lowest orders that were compared lie within 1 meV per magnetic atom of each other, so in this method the crystal would order only below about 10 K, if at all, unless other pairs of spins couple more strongly.", "The magnetic order is undecided, since the lowest states are too close to rank with confidence. One of them has opposed spins and no net moment, and the values are for another.", "This is the lowest state found from nine collinear starts. The list's distances and energies, per Pu, are from rougher runs with fewer k-points, on the structure relaxed from parallel spins. With the full k-points, and relaxed only where that promised a gain, the best other state lies within 0.1 meV per Pu of it. The list leaves out further states, from +0.3 up.", "An order of the f orbitals strains the crystal by up to 1.2% and shifts atoms by up to 0.05 Å, which is averaged out in the structure that is given.", "The electrons with a U may settle in several states, and this is the lowest that a search found in this cell. The orbitals with a U have less symmetry than the starting structure, and the atoms were free to follow. An order of f orbitals can distort a crystal far more here than it really does. A run that starts from free atoms' orbitals, with high parallel spins, ends instead in another insulating state. That lies 26 meV per atom above the lowest state that a search of the orbitals finds, with both on a starting guess that a learned potential had relaxed and DFT hadn't."]}}